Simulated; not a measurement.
{"formula": "Sc5Pd2Pt5", "space_group": "C2/m", "property": "relaxed structure and formation energy", "method": {"name": "r²SCAN", "program": "our DFT code", "known_error": "On alloys and other crystals with few anions or none in our tests, it missed measured formation enthalpies by 0.05 eV per atom and volumes by 1.5% on average. Its competing phases and elements may have used any of our builds. Put on one zero, their energies agreed within 0.13 meV per atom in nine of ten, but about one magnetic run in fifty ended in another state."}, "notes": ["The values with spin–orbit coupling rest on a further run, with no atom moved. All the others leave it out. In our tests on six compounds, our DFT code and VASP differed by 0.01 eV per atom on average in the coupling's effect on the formation energy.", "The hull is built from a list of measured and predicted phases of these elements, in the same method. Most of those were relaxed by a learned potential and then loosely by DFT, which in a few left the potential's cell as it was.", "In our tests the cohesive energies of 22 transition metals missed by 0.4 eV per atom on average, and a compound carries its elements' errors in proportion.", "The states at the Fermi level are averaged over about 0.1 eV.", "A label such as Sc1 counts that element's sites, in the structure's order.", "The formation energy is relative to hcp Sc (ferromagnetic in r²SCAN, unlike the real metal; the moments lower that metal by about 40 meV per Sc atom), fcc Pd (ferromagnetic in r²SCAN, unlike the real metal; the moments lower that metal by about 10 meV per Pd atom) and fcc Pt.", "Our list of phases has no other structure of this formula, so none was compared."], "structure": {"cell": {"a": 8.04, "b": 4.603, "c": 11.246, "beta": 87.91}, "sites": [["Sc", "2a", 0, 0, 0], ["Sc", "4i", 0.3433, 0, 0.8374], ["Sc", "4i", 0.3053, 0, 0.3639], ["Pd", "4i", -0.0193, 0, 0.2492], ["Pt", "2c", 0, 0, 0.5], ["Pt", "4i", 0.3695, 0, 0.6076], ["Pt", "4i", 0.3266, 0, 0.0951]], "relaxed_in": "r²SCAN", "before_relaxation": {"source": "a calculated one from the Alexandria database", "space_group": "C2/m", "cell": {"a": 8.136, "b": 4.565, "c": 11.359, "beta": 92.37}, "sites": [["Sc", "2a", 0, 0, 0], ["Sc", "4i", 0.3256, 0, 0.8367], ["Sc", "4i", 0.3492, 0, 0.362], ["Pd", "4i", 0.0108, 0, 0.2489], ["Pt", "2c", 0, 0, 0.5], ["Pt", "4i", 0.3204, 0, 0.6069], ["Pt", "4i", 0.3385, 0, 0.093]]}}, "values": {"formation_energy_eV_per_atom": -1.131, "energy_above_hull_meV_per_atom": 71, "cohesive_energy_eV_per_atom": 5.86, "band_gap_eV": 0.0, "states_at_fermi_level_per_eV_per_atom": 0.48, "unenhanced_sommerfeld_coefficient_mJ_per_K2_per_mol_of_atoms": 1.14, "density_g_per_cm3": 11.28, "volume_Å3_per_atom": 17.33, "magnetic_order": "none", "formation_energy_with_spin_orbit_eV_per_atom": -1.105, "band_gap_with_spin_orbit_eV": 0.0, "states_at_fermi_level_with_spin_orbit_per_eV_per_atom": 0.51, "dimensions_of_bonding": 3, "is_polar": false, "nearest_neighbours_Å": {"Sc–Pt": 2.58, "Pt–Pt": 2.79, "Sc–Pd": 2.8}, "neighbours": {"Sc1": "2 Pd at 2.80 Å, 6 Pt (2 at 2.87 and 4 at 2.88 Å) and 6 Sc (4 at 3.22 and 2 at 3.26 Å)", "Sc2": "5 Pt at 2.58 to 2.90 Å, 3 Pd (1 at 2.81 and 2 at 2.85 Å) and 6 Sc at 3.22 to 3.55 Å", "Sc3": "8 Pt at 2.65 to 3.20 Å, 3 Pd (1 at 2.95 and 2 at 2.97 Å) and 3 Sc (2 at 3.47 and 1 at 3.55 Å)", "Pd": "7 Sc at 2.80 to 2.97 Å and 7 Pt at 2.83 to 3.22 Å", "Pt1": "6 Pt (4 at 2.79 and 2 at 3.25 Å), 2 Pd at 2.83 Å and 6 Sc (2 at 2.85 and 4 at 3.20 Å)", "Pt2": "5 Sc at 2.58 to 2.81 Å, 4 Pt (2 at 2.79, 1 at 3.15 and 1 at 3.25 Å) and 3 Pd (2 at 3.08 and 1 at 3.19 Å)", "Pt3": "8 Sc at 2.77 to 3.02 Å and 3 Pd (2 at 3.16 and 1 at 3.22 Å)"}, "lowest_mixture_of_other_formulas": [{"formula": "ScPt", "space_group": "Cmcm", "share_of_atoms": 0.611, "formation_energy_eV_per_atom": -1.32, "structure_is_from": "OQMD"}, {"formula": "ScPd3", "space_group": "Pm-3m", "share_of_atoms": 0.222, "formation_energy_eV_per_atom": -0.867, "structure_is_from": "the Materials Project"}, {"formula": "ScPt2", "space_group": "I4_1/amd", "share_of_atoms": 0.167, "formation_energy_eV_per_atom": -1.218, "structure_is_from": "Alexandria"}], "energy_above_that_mixture_meV_per_atom": 71}, "notes_on_the_results": {"notes": ["DFT reaches this structure both by itself and after a learned potential has taken the relaxation's first steps. No distortion of lower symmetry was looked for, except any that an order of spins or orbitals brings, so the crystal may be unstable against one.", "The ScPt in the mixture lies 15 meV per atom below a measured form, which is in space group Pm-3m (COD 1523662).", "No lower state came from starting with parallel spins."]}, "run_times": {"relaxation_and_ground_state": ["The learned potential PET-MAD, first guess at the structure, which DFT may not use (12 atoms): 12 s on 4 vCPUs (AMD EPYC).", "Our DFT code, r²SCAN single point, 5 runs (12 atoms): from 21 s (50 k-points, spin-polarised) to 22 s (192 k-points, light settings) on 4 vCPUs (AMD EPYC), summing to 1.8 min.", "Our DFT code, r²SCAN single point, 11 runs: from 10 s (12 atoms, 192 k-points, spin-polarised, light settings) to 33 s (24 atoms, 96 k-points, spin-polarised, light settings) on 16 vCPUs (AMD EPYC), summing to 3.2 min.", "Our DFT code, r²SCAN relaxation, 5 runs (12 atoms): from 10 s (72 k-points, 4 steps) to 56 s (484 k-points, 9 steps) on 16 vCPUs, summing to 2.6 min.", "Our DFT code, r²SCAN single point with band energies (12 atoms, 243 k-points, bands at 287 k-points): 20 s on 16 vCPUs (AMD EPYC).", "Our DFT code, r²SCAN single point with density of states (12 atoms, 98 k-points, 784-point k-mesh for the density of states): 10 s on 16 vCPUs (AMD EPYC).", "Our DFT code, r²SCAN+SOC single point with density of states (12 atoms, 98 k-points, 784-point k-mesh for the density of states): 50 s on 16 vCPUs (AMD EPYC).", "Together these used 2.0 vCPU-hours."]}}